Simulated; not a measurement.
{"formula": "Ba6NiCu", "space_group": "P-31c", "property": "magnetic ground state among collinear orders", "method": {"name": "r²SCAN", "program": "dft", "known_error": "On metals of V to Ni other than oxides and halides in our tests, it told rightly whether a magnet has a net moment or is an antiferromagnet in 82 of 96, made strong magnets' net moments 14% too large on average, and gave moments to 13 of 22 that have no magnetic order. Its competing phases and elements may have used any of our builds. Put on one zero, their energies agreed within 0.13 meV per atom in nine of ten, but about one magnetic run in fifty ended in another state."}, "notes": ["The moments are spins alone, and a site's is that within a sphere whose radius is about 0.4 of its atom's shortest bond.", "The polarisation is averaged over about 0.1 eV.", "Moments that are too large can reverse the polarisation's sign, as they do in iron.", "In our tests r²SCAN made most magnetic metals' net moments too large, a few by over half. A weak moment can be several times too large, and even a large one may not be real."], "caution": "Some of these results are doubtful; see the notes after them.", "values": {"magnetic_order": "ferromagnetic", "kind_of_order_is_decided_in_this_method": false, "net_moment_μB_per_formula_unit": 0.45, "magnetisation_T": 0.013, "site_moments_μB": {"Ni": 0.17}, "spin_polarisation_at_fermi_level_percent": 1, "list_of_orders": [{"order": "parallel spins", "energy_meV_per_magnetic_atom": 0}, {"order": "no moments", "energy_meV_per_magnetic_atom": 73}]}, "structure": {"cell": {"a": 7.869, "c": 15.041}, "sites": [["Ba", "12i", 0.0054, 0.3252, 0.121], ["Ni", "2b", 0, 0, 0], ["Cu", "2c", "1/3", "2/3", 0.25]], "relaxed_in": "r²SCAN", "starting_structure": "a calculated one from the Alexandria database"}, "ground_state": {"method": "r²SCAN", "program": "dft", "energy_above_hull_meV_per_atom": 49}, "notes_on_the_results": {"notes": ["A rougher run with slight opposed spins ended close enough in energy to parallel spins that those may not be the lowest, so the kind of order isn't decided.", "By their coarse meshes of k-points, the list's energies can be several meV off.", "This is the lowest state found from seven collinear starts. The list's distances and energies, per Ni, are from rougher runs with fewer k-points, on the structure relaxed from parallel spins. With the two compared states relaxed and with the full k-points, the best other state lies 58 meV per Ni higher. One rougher run, whose opposed spins are slight within the atomic spheres, ended 7.8 meV per Ni above parallel spins, and isn't counted among the other states. So parallel spins may lead by less or not at all."]}}